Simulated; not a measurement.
{"formula": "La8As3SeS4", "space_group": "R-3m", "property": "optical response and colour of a metal", "method": {"name": "r²SCAN+rVV10", "program": "dft", "known_error": "In our tests on 21 metals, its reflectance near 633 nm missed the measured one by 4 percentage points in the median, but by 19 to 28 in copper, TiN and AuAl₂, and in an earlier test by 38 in VN."}, "notes": ["The spectrum is that of independent particles, without local fields or spin–orbit coupling. The free electrons' damping isn't calculated, but taken as 0.1 eV. The transitions between bands are smeared by 0.1 eV, and their lifetimes, which would smooth peaks and dips, are left out.", "A reflectance is a flat surface's at normal incidence, and the colour is that of its mirror reflection in daylight. They and ε are means over polarisations. The film is free-standing and has that mean ε, and the sunlight is AM1.5G. The sphere is far smaller than the wavelength, and a value for a range is a mean over photon energy. The dip is the lowest clear local minimum from 390 to 750 nm, and its place is only rough.", "r²SCAN+rVV10 misplaces the f levels of La, so the transitions from or to them are unreliable.", "The lowest plasmon is taken as the first energy at which ε₁ rises through zero with an ε₂ under 2, or under 5 if that zero is sharp. The strongest peak of energy loss can lie far higher."], "values": {"unscreened_plasma_energy_of_free_electrons_eV": 3.8, "least_unscreened_plasma_energy_over_polarisations_eV": 3.67, "polarisation_of_plasmon_and_onset": "none, as they are those of the mean ε", "lowest_plasmon_eV": 1.66, "interband_onset_eV": null, "width_of_clear_window_above_plasmon_eV": 0.17, "reflectance_percent": {"450 nm": 26, "550 nm": 20, "633 nm": 10, "650 nm": 9}, "permittivity_at_633_nm": {"ε1": 3.2, "ε2": 1.4}, "dip_in_reflectance": {"wavelength_nm": 700, "reflectance_percent": 5}, "interband_ε2": {"0.5 eV": 15, "0.75 eV": 3.8, "1 eV": 1.5, "1.25 eV": 0.99, "1.5 eV": 0.75, "2 eV": 1.3, "3 eV": 4.9, "5 eV": 5.8}, "colour_CIELAB": {"L*": 50, "a*": -11, "b*": -12, "C*": 16}, "sunlight_absorbed_by_an_opaque_piece_percent": 53, "daylight_through_a_10_nm_film_percent": 72, "width_of_hyperbolic_range_eV": 0.0, "absorption_of_a_small_sphere_in_water_um2_per_um3": {"400 to 700 nm": 11, "700 to 1350 nm": 28}, "mean_interband_ε2_from_800_to_2500_nm": 3.0}, "structure": {"cell": {"a": 8.524, "c": 20.716}, "sites": [["La", "6c", 0, 0, 0.2512], ["La", "18h", 0.1645, 0.8355, 0.0812], ["As", "9d", 0.5, 0, 0.5], ["Se", "3b", 0, 0, 0.5], ["S", "3a", 0, 0, 0], ["S", "9e", 0.5, 0, 0]], "relaxed_in": "r²SCAN+rVV10", "starting_structure": "a calculated one from the Alexandria database"}, "ground_state": {"method": "r²SCAN+rVV10", "program": "dft", "energy_above_hull_meV_per_atom": 4, "magnetic_order": "none"}, "notes_on_the_results": {"notes": ["The free electrons' plasma energy is 3.80 eV (3.7 across c and 4.0 along c). With the transitions between bands, the lowest plasmon lies at 1.66 eV, where the mean ε₁ rises through zero and ε₂, with the free electrons' part, is 1.1. By axis, the lowest plasmons are: 1.67 eV across c and 1.66 eV along c.", "Up to 8 eV, the mean ε₂ of the transitions between bands has local peaks of 5.5 at 2.8 eV and 8.1 at 6.6 eV. It is already over 1 at 0.3 eV, the lowest energy that is looked at, so no onset is given. But it falls under 1 higher up. Counting only energies below 5 eV, it stays there longest from 1.25 eV, and that stretch ends at 1.83 eV. It stays under 1 from the plasmon up to 1.83 eV, which is a clear window of 0.17 eV.", "Between 0.5 and 5 eV, a small sphere of it in water absorbs with its most prominent peak at 1.44 eV, where its cross-section for each volume is 121 μm² per μm³ and ε is −3.5 + 1.2i for the polarisation that absorbs most. The sphere's plasmon needs ε₁ near −3.5 and a small ε₂.", "From 6.90 eV to 7.08 eV, ε₁ is negative for one polarisation and positive for another. But to count as hyperbolic it has to be larger in size than ε₂ in both, and no such range is 0.05 eV wide. Within that stretch it comes nearest at 6.95 eV, where ε is −0.38 + 8.0i across c and 0.36 + 7.4i along c."]}, "run_times": {"this_property": ["r²SCAN+rVV10 single point with independent-particle optics (16 atoms, 5×5×5 k-mesh, 302 bands, k·p interpolation between the k-points): 75 s on 16 vCPUs (AMD EPYC)."]}}